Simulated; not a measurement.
{"formula": "Sc4Si2N", "space_group": "I4/mmm", "property": "plasma frequency and Fermi velocity", "method": {"name": "r²SCAN", "program": "The DFT code and BoltzTraP2 26.3.1", "known_error": "In our tests on 28 metals, its plasma frequencies missed the measured ones by 13% in the median and were mostly too high, most of all in the magnets Fe and FeSn, at 1.7 and 2.6 times the measured."}, "notes": ["BoltzTraP2 interpolated the bands from 1066 irreducible k-points. The sums over the Fermi surface are at 300 K, without spin–orbit coupling. The plasma frequency is Drude's, unscreened. All electrons are taken to have one mean free path λ, which isn't calculated. Correlations that make electrons heavier are left out.", "These are the figures of the magnetic order that is given, and can change much with that order."], "caution": "The crystal's structure or ground state is in some doubt; see the notes after the results.", "structure": {"cell": {"a": 4.218, "c": 14.206}, "sites": [["Sc", "4c", 0, 0.5, 0], ["Sc", "4e", 0, 0, 0.1651], ["Si", "4e", 0, 0, 0.3604], ["N", "2a", 0, 0, 0]], "relaxed_in": "r²SCAN", "starting_structure": "a calculated one from the Alexandria database"}, "values": {"plasma_frequency_eV": 2.33, "rms_fermi_velocity_1e5_m_per_s": 2.23, "resistivity_times_mean_free_path_1e-16_ohm_m2": 22.6, "lowest_plasma_frequency_eV": 2.29, "highest_plasma_frequency_eV": 2.35, "resistivity_times_mean_free_path_along_best_axis_1e-16_ohm_m2": 21.8, "resistivity_times_mean_free_path_along_worst_axis_1e-16_ohm_m2": 24.3, "spin_polarisation_of_current_percent": 34}, "ground_state": {"method": "r²SCAN", "program": "dft", "energy_above_hull_meV_per_atom": 94, "magnetic_order": "ferromagnetic", "kind_of_order_is_decided_in_this_method": false}, "notes_on_the_results": {"notes": ["The plasma frequency is 2.35 eV in the ab plane and 2.29 along c, with a root mean square of 2.33.", "The resistivity times λ is 21.8 × 10⁻¹⁶ Ω m² in the ab plane and 24.3 along c, with a harmonic mean of 22.6.", "The mean plasma frequency is 1.90 eV for the majority spin and 1.34 eV for the minority spin, which add in squares. In these sums the two spins have 0.58 and 0.17 states per eV and atom, with root-mean-square velocities of 2.08 and 2.68 × 10⁵ m/s. With one relaxation time, the current's spin polarisation is 34%, in favour of the majority spin.", "The remaining notes are on the crystal's structure and ground state.", "The magnetic order is undecided, since the lowest states are too close to rank with confidence. DFT often gives a metal weak moments that the real one lacks, so this one's may not be real."]}, "run_times": {"this_property": ["r²SCAN single point with band energies, 7 runs (7 atoms, 800 k-points, spin-polarised): from 12 s (bands at 65 k-points) to 23 s (bands at 1,066 k-points) on 16 vCPUs (AMD EPYC), summing to 1.8 min.", "BoltzTraP2, band interpolation and Boltzmann transport, 4 runs (7 atoms, 16 bands): from 3 s (65 irreducible k-points) to 9 s (1,066 irreducible k-points) on 4 vCPUs (AMD EPYC), summing to 22 s.", "Together these used 31 vCPU-minutes."]}}